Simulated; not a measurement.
{"formula": "SrAu10Ge2", "space_group": "Fmmm", "property": "relaxed structure and formation energy", "method": {"name": "r²SCAN", "program": "dft", "known_error": "On alloys and other crystals with few anions or none in our tests, it missed measured formation enthalpies by 0.05 eV per atom and volumes by 1.5% on average. Its competing phases and elements may have used any of our builds. Put on one zero, their energies agreed within 0.13 meV per atom in nine of ten, but about one magnetic run in fifty ended in another state."}, "notes": ["A learned potential took the relaxation's first steps, and DFT finished it. No distortion of lower symmetry was looked for, except any that an order of spins or orbitals brings, so the crystal may be unstable against one.", "The values with spin–orbit coupling rest on a further run, with no atom moved. All the others leave it out.", "The hull is built from a list of measured and predicted phases of these elements, in the same method. Most of those were relaxed by a learned potential and then loosely by DFT, which in a few left the potential's cell as it was.", "In our tests the cohesive energies of 22 transition metals missed by 0.4 eV per atom on average, and a compound carries its elements' errors in proportion.", "The states at the Fermi level are averaged over about 0.1 eV.", "A label such as Au1 counts that element's sites, in the structure's order.", "The formation energy is relative to fcc Sr (ferromagnetic in r²SCAN, unlike the real metal; the moments lower that metal by about 8 meV per Sr atom), fcc Au and diamond Ge.", "Our list of phases has no other structure of this formula, so none was compared."], "structure": {"cell": {"a": 5.863, "b": 12.531, "c": 13.782}, "sites": [["Sr", "4a", 0, 0, 0], ["Au", "8e", 0.25, 0.25, 0], ["Au", "16m", 0, 0.1101, 0.3873], ["Au", "16m", 0, 0.1684, 0.1714], ["Ge", "8d", 0.25, 0, 0.25]], "relaxed_in": "r²SCAN", "before_relaxation": {"source": "a calculated one from the Alexandria database", "space_group": "Fmmm", "cell": {"a": 6.021, "b": 12.757, "c": 13.664}, "sites": [["Sr", "4a", 0, 0, 0], ["Au", "8e", 0.25, 0.25, 0], ["Au", "16m", 0, 0.1096, 0.3881], ["Au", "16m", 0, 0.1684, 0.172], ["Ge", "8d", 0.25, 0, 0.25]]}}, "values": {"formation_energy_eV_per_atom": -0.131, "energy_above_hull_meV_per_atom": 91, "cohesive_energy_eV_per_atom": 3.5, "band_gap_eV": 0.0, "states_at_fermi_level_per_eV_per_atom": 0.32, "unenhanced_sommerfeld_coefficient_mJ_per_K2_per_mol_of_atoms": 0.75, "density_g_per_cm3": 14.45, "volume_Å3_per_atom": 19.47, "magnetic_order": "none", "formation_energy_with_spin_orbit_eV_per_atom": -0.125, "band_gap_with_spin_orbit_eV": 0.0, "states_at_fermi_level_with_spin_orbit_per_eV_per_atom": 0.34, "dimensions_of_bonding": 3, "is_polar": false, "nearest_neighbours_Å": {"Au–Au": 2.76, "Au–Ge": 2.76, "Sr–Au": 3.17}, "neighbours": {"Sr": "16 Au (4 at 3.17, 4 at 3.46 and 8 at 3.59 Å)", "Au1": "10 Au (4 at 2.76, 2 at 2.93 and 4 at 2.96 Å) and 2 Sr at 3.46 Å [icosahedron]", "Au2": "8 Au at 2.76 to 3.13 Å, 2 Ge at 2.76 Å and 2 Sr at 3.59 Å [distorted icosahedron]", "Au3": "2 Ge at 2.79 Å, 11 Au (7 at 2.89 to 3.13 and 4 at 3.57 to 3.65 Å) and 1 Sr at 3.17 Å", "Ge": "8 Au (4 at 2.76 and 4 at 2.79 Å) and 2 Ge at 2.93 Å"}, "shortest_distances_of_other_pairs_Å": {"Sr–Ge": 3.74}, "lowest_mixture_of_other_formulas": [{"formula": "Sr2Au17", "space_group": "R-3m", "share_of_atoms": 0.731, "formation_energy_eV_per_atom": -0.305, "structure_is_from": "Alexandria"}, {"formula": "Ge", "share_of_atoms": 0.154}, {"formula": "Au", "share_of_atoms": 0.115}], "energy_above_that_mixture_meV_per_atom": 91}, "notes_on_the_results": {"notes": ["No lower state came from starting with parallel or opposed spins."]}, "run_times": {"relaxation_and_ground_state": ["The learned potential PET-MAD, first guess at the structure, which DFT may not use (13 atoms): 16 s on 4 vCPUs (AMD EPYC).", "r²SCAN single point, 3 runs (13 atoms): from 15 s (160 k-points, light settings) to 26 s (192 k-points, light settings) on 4 vCPUs (Intel Xeon), summing to 64 s.", "r²SCAN single point, 9 runs: from 7 s (13 atoms, 160 k-points, spin-polarised, light settings) to 62 s (26 atoms, 96 k-points, spin-polarised, light settings) on 16 vCPUs (AMD EPYC), summing to 2.4 min.", "r²SCAN relaxation, 2 runs (13 atoms): 12 s (160 k-points, 7 steps) and 23 s (384 k-points, 8 steps) on 16 vCPUs (AMD EPYC).", "r²SCAN single point with band energies (13 atoms, 240 k-points, bands at 160 k-points): 16 s on 16 vCPUs (AMD EPYC).", "r²SCAN single point with density of states (13 atoms, 5×5×5 k-mesh, 10×10×10 k-mesh for the density of states): 16 s on 16 vCPUs (AMD EPYC).", "r²SCAN+SOC single point with density of states (13 atoms, 5×5×5 k-mesh, 10×10×10 k-mesh for the density of states): 56 s on 16 vCPUs (AMD EPYC).", "Together these used 77 vCPU-minutes."]}}